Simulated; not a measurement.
{"formula": "YSc4Sb5", "space_group": "Immm", "property": "plasma frequency and Fermi velocity", "method": {"name": "r²SCAN+rVV10", "program": "The DFT code and BoltzTraP2 26.3.1", "known_error": "In our tests on 28 metals, its plasma frequencies missed the measured ones by 13% in the median and were mostly too high, most of all in the magnets Fe and FeSn, at 1.7 and 2.6 times the measured."}, "notes": ["BoltzTraP2 interpolated the bands from 166 irreducible k-points. The sums over the Fermi surface are at 300 K, without spin–orbit coupling. The plasma frequency is Drude's, unscreened. All electrons are taken to have one mean free path λ, which isn't calculated. Correlations that make electrons heavier are left out."], "structure": {"cell": {"a": 4.19, "b": 5.945, "c": 20.922}, "sites": [["Y", "2a", 0, 0, 0], ["Sc", "4i", 0, 0, 0.2029], ["Sc", "4i", 0, 0, 0.3997], ["Sb", "2d", 0.5, 0, 0.5], ["Sb", "4j", 0.5, 0, 0.1059], ["Sb", "4j", 0.5, 0, 0.301]], "relaxed_in": "r²SCAN+rVV10", "starting_structure": "a calculated one from the Alexandria database"}, "values": {"plasma_frequency_eV": 2.6, "rms_fermi_velocity_1e5_m_per_s": 6.96, "resistivity_times_mean_free_path_1e-16_ohm_m2": 51.6, "lowest_plasma_frequency_eV": 2.59, "highest_plasma_frequency_eV": 2.61, "resistivity_times_mean_free_path_along_best_axis_1e-16_ohm_m2": 51.3, "resistivity_times_mean_free_path_along_worst_axis_1e-16_ohm_m2": 52.0}, "ground_state": {"method": "r²SCAN+rVV10", "program": "dft", "energy_above_hull_meV_per_atom": 14, "magnetic_order": "none"}, "notes_on_the_results": {"notes": ["The plasma frequency is 2.61 eV along c, 2.60 along a and 2.59 along b, with a root mean square of 2.60. On their own k-mesh, these sums have 0.14 states per eV and atom at the Fermi level.", "The resistivity times λ is 51.3 × 10⁻¹⁶ Ω m² along b, 51.4 along a and 52.0 along c, with a harmonic mean of 51.6."]}, "run_times": {"this_property": ["r²SCAN+rVV10 single point with band energies, 3 runs (10 atoms, 240 k-points): from 10 s (bands at 65 k-points) to 19 s (bands at 320 k-points) on 16 vCPUs (AMD EPYC), summing to 42 s.", "BoltzTraP2, band interpolation and Boltzmann transport, 2 runs (10 atoms): 3 s (5 bands, 65 irreducible k-points) and 5 s (6 bands, 166 irreducible k-points) on 4 vCPUs (AMD EPYC).", "Together these used 12 vCPU-minutes."]}}